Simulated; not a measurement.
{"formula": "La2FePtO6", "space_group": "P-1", "property": "effective masses", "method": {"name": "r²SCAN+U without spin–orbit coupling or phonons, as the bare bands' conductivity masses, averaged over each edge's carriers at 300 K", "program": "The DFT code and BoltzTraP2 26.3.1"}, "notes": ["A carrier's mass is the harmonic mean over directions.", "The distance to the next band is the least at one k-point, among the states within 0.1 eV of the edge.", "Spin–orbit coupling on its heavy atoms can change the masses markedly.", "The moments are held in their order, which a real crystal may have lost at 300 K. Another order, even of nearly the same energy, can halve or double a heavy mass.", "These masses can depend strongly on the U, and with the same U two codes differed by a quarter in one of our tests. Real carriers in such a crystal may hop as small polarons, which are left out.", "The remaining notes are on the crystal's structure and ground state.", "In our tests on oxides, the gap in r²SCAN with a U missed measured ones by 0.5 eV on average, and was about as often too wide as too narrow.", "r²SCAN+U can choose the wrong magnetic order, or give one to a crystal that really has none."], "caution": "Some of these results are doubtful; see the notes after them.", "structure": {"cell": {"a": 5.555, "b": 5.676, "c": 5.589, "alpha": 119.85, "beta": 118, "gamma": 91.24}, "sites": [["La", "2i", 0.246, 0.7603, 0.4983], ["Fe", "1a", 0, 0, 0], ["Pt", "1e", 0.5, 0.5, 0], ["O", "2i", 0.1872, 0.2073, 0.8951], ["O", "2i", 0.2464, 0.3513, 0.5144], ["O", "2i", 0.3238, 0.815, 0.1184]], "relaxed_in": "r²SCAN+U (U = 2.5 eV on Fe)", "starting_structure": "a calculated one from the Alexandria database"}, "values": {"electron_mass_mₑ": 1.7, "electron_masses_by_direction_mₑ": {"at 21° from [111]": 1.4, "at 20° from [1−1−1]": 1.5, "at 10° from [101]": 2.4}, "electron_density_of_states_mass_mₑ": 2.7, "effective_density_of_conduction_states_at_300_K_per_cm3": 1.1e+20, "distance_to_the_next_conduction_band_of_its_spin_eV": 0.26, "hole_mass_mₑ": 5.6, "hole_masses_by_direction_mₑ": {"at 16° from [1−10]": 3.2, "at 16° from the normal to the ab plane": 5.0, "at 3° from [110]": 42}, "hole_density_of_states_mass_mₑ": 6.8, "effective_density_of_valence_states_at_300_K_per_cm3": 4.4e+20, "distance_to_the_next_valence_band_of_its_spin_eV": 0.73}, "ground_state": {"method": "r²SCAN+U", "program": "dft", "energy_above_hull_meV_per_atom": 82, "magnetic_order": "antiferromagnetic"}, "notes_on_the_results": {"notes": ["The magnetic cell is twice as large as the crystal's primitive cell. That folds the bands, so the next band can be the same one, brought from another wavevector."], "on_the_method": {"known_error": "We have no test on magnets or on bands as narrow as its holes', whose masses depend strongly on the functional and the U, and whose real carriers often hop as small polarons."}}, "run_times": {"this_property": ["r²SCAN+U single point with band energies, 6 runs (20 atoms, 196 k-points, spin-polarised): from 38 s (bands at 1 k-point) to 1.9 min (bands at 320 k-points) on 16 vCPUs (AMD EPYC), summing to 7.6 min.", "BoltzTraP2, band interpolation and Boltzmann transport (20 atoms, 8 bands, 635 irreducible k-points): 9 s on 4 vCPUs (Intel Xeon).", "Together these used 2.0 vCPU-hours."]}}